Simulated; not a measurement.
{"formula": "Mg8ZnN6", "space_group": "P6_3/mcm", "property": "elastic stiffness", "method": {"name": "r²SCAN, from the stresses under strains of about 1% with the atoms relaxed, at 0 K", "program": "dft", "known_error": "In our tests of r²SCAN on semiconductors and insulators without moments, the bulk modulus was typically 6% from the measured one (167 crystals), and the shear modulus 4%, mostly too high (57)."}, "notes": ["The constants are the independent ones, in Voigt's notation, with x along a and y in the plane of a and b.", "The first three moduli are a polycrystal's, as Hill's means of Reuss's and Voigt's bounds, and they give the sound speeds and the Debye temperature. The hydrostatic bulk modulus is a single crystal's, in the limit of zero pressure. The minimum conductivity is Cahill's estimate of what vibrations alone would carry in the same solid fully disordered, at high temperature, and isn't the crystal's.", "An elastically stable crystal can still have unstable vibrations.", "The remaining notes are on the crystal's structure and ground state.", "The gap in r²SCAN is typically 20 to 30% too narrow, by our tests."], "structure": {"cell": {"a": 5.941, "c": 12.168}, "sites": [["Mg", "4c", "1/3", "2/3", 0.25], ["Mg", "12k", 0.3288, 0, 0.0796], ["Zn", "2a", 0, 0, 0.25], ["N", "2b", 0, 0, 0], ["N", "4d", "1/3", "2/3", 0], ["N", "6g", 0.3304, 0, 0.25]], "relaxed_in": "r²SCAN", "starting_structure": "a calculated one from the Alexandria database"}, "values": {"bulk_modulus_GPa": 121, "shear_modulus_GPa": 78.6, "young_modulus_GPa": 194, "poisson_ratio": 0.23, "elastically_stable": true, "elastic_constants_GPa": {"C11": 233, "C12": 99.1, "C13": 50.2, "C33": 226, "C44": 82.9}, "density_g_per_cm3": 3.07, "hydrostatic_bulk_modulus_GPa": 120, "bulk_modulus_bounds_GPa": [120, 121], "shear_modulus_bounds_GPa": [77.7, 79.5], "universal_anisotropy_index": 0.12, "bulk_over_shear_modulus": 1.54, "young_moduli_along_x_y_z_GPa": [187, 187, 211], "linear_compressibilities_along_x_y_z_per_TPa": [2.51, 2.51, 3.31], "longitudinal_sound_speed_km_per_s": 8.57, "transverse_sound_speed_km_per_s": 5.06, "mean_sound_speed_km_per_s": 5.61, "debye_temperature_K": 721, "minimum_lattice_thermal_conductivity_W_per_m_K": 1.9}, "ground_state": {"method": "r²SCAN", "program": "dft", "energy_above_hull_meV_per_atom": 51, "magnetic_order": "none"}, "run_times": {"this_property": ["r²SCAN relaxation in a fixed cell for the elastic constants (30 atoms, 75 k-points, 3 steps): 9 s on 16 vCPUs (Intel Xeon).", "r²SCAN relaxation in a fixed cell for the elastic constants, 2 runs (30 atoms, 75 k-points): 35 s (3 steps) and 39 s (4 steps) on 4 vCPUs.", "r²SCAN relaxation in a fixed cell for the elastic constants (30 atoms, 75 k-points, 4 steps): 3 s on one H100 GPU.", "Together these used 7.3 vCPU-minutes and 3 s of an H100."]}}